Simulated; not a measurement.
{"formula": "SrCu2InS4", "space_group": "I-42m", "property": "electric field gradients and quadrupole couplings", "method": {"name": "r²SCAN", "program": "dft", "known_error": "In our tests on 74 crystals, 83 quadrupole couplings of various elements lay typically 10% from the measured ones, and within 25% four times in five, though small ones can be far off."}, "notes": ["The gradients are for atoms at rest. Vzz is the tensor's principal value of largest size. A coupling is the size of eQVzz/h, for the isotope's tabulated quadrupole moment Q (Stone, IAEA, INDC(NDS)-0833, 2021).", "Spin–orbit coupling is left out, which can move the gradients at and beside In. In our tests it moved some heavy elements' by next to nothing, and Bi's in Bi₂Se₃ by over half."], "caution": "Some of these results are doubtful; see the notes after them.", "values": {"sites": {"Sr": {"Vzz_1e21_V_per_m2": -1.0, "asymmetry": 0.0, "isotope": "87Sr", "quadrupole_coupling_size_MHz": 7.38, "highest_NQR_line_MHz": 1.23}, "Cu": {"Vzz_1e21_V_per_m2": 2.92, "asymmetry": 0.0, "Vzz_axis": "along c", "isotope": "63Cu", "quadrupole_coupling_size_MHz": 15.6, "highest_NQR_line_MHz": 7.78}, "In": {"Vzz_1e21_V_per_m2": -3.19, "asymmetry": 0.0, "isotope": "115In", "quadrupole_coupling_size_MHz": 59.5, "highest_NQR_line_MHz": 9.92}, "S": {"Vzz_1e21_V_per_m2": -10.2, "asymmetry": 0.11, "isotope": "33S", "quadrupole_coupling_size_MHz": 17.0, "highest_NQR_line_MHz": 8.54}}}, "structure": {"cell": {"a": 6.52, "c": 7.874}, "sites": [["Sr", "2a", 0, 0, 0], ["Cu", "4d", 0, 0.5, 0.25], ["In", "2b", 0, 0, 0.5], ["S", "8i", 0.2135, 0.2135, 0.3094]], "relaxed_in": "r²SCAN", "starting_structure": "a calculated one from the Alexandria database"}, "ground_state": {"method": "r²SCAN", "program": "dft", "energy_above_hull_meV_per_atom": 80, "magnetic_order": "none"}, "notes_on_the_results": {"notes": ["By Löwdin's projections, Cu's d orbitals hold 9.69 electrons, and dxy + dx²−y² − (dxz + dyz)/2 − dz² is −0.18, with z along the axis of Vzz. These counts move charge from anions to cations, so they compare only between sites with like neighbours, and to about 0.03 electron. A positive imbalance makes Vzz more positive, but uneven p orbitals, which aren't counted, often outweigh it.", "At Sr, In and S, a coarser mesh of k-points may change the gradient by up to a quarter, or by 0.04 × 10²¹ V/m² where it is small."]}, "run_times": {"this_property": ["r²SCAN single point with electric field gradients (8 atoms, 2,400 k-points): 14 s on 16 vCPUs (AMD EPYC).", "r²SCAN single point with electric field gradients (8 atoms, 1,152 k-points): 36 s on 4 vCPUs (AMD EPYC).", "r²SCAN single point (8 atoms, 8×8×8 k-mesh): 22 s on 4 vCPUs (AMD EPYC).", "Together these used 7.6 vCPU-minutes."]}}